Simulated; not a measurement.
{"formula": "Ca5Zn6", "space_group": "Cmmm", "property": "relaxed structure and formation energy", "method": {"name": "r²SCAN", "program": "dft", "known_error": "On alloys and other crystals with few anions or none in our tests, it missed measured formation enthalpies by 0.05 eV per atom and volumes by 1.5% on average. Its competing phases and elements may have used one too. Put on one zero, their energies agreed within 0.13 meV per atom in nine of ten, but about one magnetic run in fifty ended in another state."}, "notes": ["The hull is built from a list of measured and predicted phases of these elements, in the same method. Most of those were relaxed by a learned potential and then loosely by DFT, which in a few left the potential's cell as it was.", "The states at the Fermi level are averaged over about 0.1 eV.", "A label such as Ca1 counts that element's sites, in the structure's order.", "The formation energy is relative to fcc Ca and hcp Zn.", "Our list of phases has no other structure of this formula, so none was compared."], "values": {"formation_energy_eV_per_atom": -0.257, "energy_above_hull_meV_per_atom": 13, "cohesive_energy_eV_per_atom": 2.01, "band_gap_eV": 0.0, "states_at_fermi_level_per_eV_per_atom": 0.78, "unenhanced_sommerfeld_coefficient_mJ_per_K2_per_mol_of_atoms": 1.84, "density_g_per_cm3": 3.59, "volume_Å3_per_atom": 24.95, "magnetic_order": "none", "dimensions_of_bonding": 3, "is_polar": false, "nearest_neighbours_Å": {"Zn–Zn": 2.49, "Ca–Zn": 3.07}, "neighbours": {"Ca1": "12 Zn (8 at 3.25 and 4 at 3.27 Å)", "Ca2": "7 Zn (2 at 3.07, 4 at 3.16 and 1 at 3.39 Å) and 4 Ca at 3.84 Å", "Ca3": "7 Zn (2 at 3.13, 4 at 3.17 and 1 at 3.38 Å) and 4 Ca at 3.84 Å", "Zn1": "2 Zn at 2.61 Å (116° apart) and 7 Ca (2 at 3.13, 4 at 3.17 and 1 at 3.39 Å)", "Zn2": "2 Zn at 2.57 Å (118° apart) and 7 Ca (4 at 3.16, 2 at 3.27 and 1 at 3.38 Å)", "Zn3": "3 Zn (1 at 2.49 and 2 at 2.57 Å) and 6 Ca (2 at 3.07 and 4 at 3.25 Å)"}, "lowest_mixture_of_other_formulas": [{"formula": "CaZn", "space_group": "Pnma", "share_of_atoms": 0.727, "formation_energy_eV_per_atom": -0.252, "structure_is_by_analogy": true}, {"formula": "CaZn2", "space_group": "Imma", "share_of_atoms": 0.273, "formation_energy_eV_per_atom": -0.318, "structure_is_from": "the Materials Project"}], "energy_above_that_mixture_meV_per_atom": 13}, "structure": {"cell": {"a": 4.422, "b": 30.503, "c": 4.069}, "sites": [["Ca", "2a", 0, 0, 0], ["Ca", "4i", 0, 0.3838, 0], ["Ca", "4j", 0, 0.1947, 0.5], ["Zn", "4i", 0, 0.2727, 0], ["Zn", "4j", 0, 0.084, 0.5], ["Zn", "4j", 0, 0.4592, 0.5]], "relaxed_in": "r²SCAN", "before_relaxation": {"source": "a calculated one from the Alexandria database", "space_group": "Cmmm", "cell": {"a": 4.474, "b": 30.969, "c": 4.021}, "sites": [["Ca", "2a", 0, 0, 0], ["Ca", "4i", 0, 0.3821, 0], ["Ca", "4j", 0, 0.1948, 0.5], ["Zn", "4i", 0, 0.2737, 0], ["Zn", "4j", 0, 0.0857, 0.5], ["Zn", "4j", 0, 0.4588, 0.5]]}}, "notes_on_the_results": {"notes": ["DFT reaches this structure both by itself and after a learned potential has taken the relaxation's first steps. No distortion of lower symmetry was looked for, except any that an order of spins or orbitals brings, so the crystal may be unstable against one.", "The relaxed crystal is itself among the listed phases, one from Alexandria.", "No lower state came from starting with parallel or opposed spins."]}, "run_times": {"relaxation_and_ground_state": ["The learned potential PET-MAD, first guess at the structure, which DFT may not use (11 atoms): 11 s on 4 vCPUs (Intel Xeon).", "r²SCAN single point, 13 runs (11 atoms): from 7 s (128 k-points, light settings) to 69 s (30 k-points, spin-polarised) on 4 vCPUs, summing to 8.3 min.", "r²SCAN single point (22 atoms, 98 k-points, spin-polarised, light settings): 40 s on 16 vCPUs (AMD EPYC).", "r²SCAN relaxation, 2 runs (11 atoms): 14 s (56 k-points, 5 steps) and 34 s (140 k-points, 6 steps) on 4 vCPUs (Intel Xeon 6975P-C).", "r²SCAN relaxation (11 atoms, 336 k-points, 5 steps): 18 s on 16 vCPUs (AMD EPYC).", "r²SCAN single point with band energies (11 atoms, 168 k-points, bands at 166 k-points): 48 s on 4 vCPUs (Intel Xeon 6975P-C).", "Together these used 56 vCPU-minutes."]}}